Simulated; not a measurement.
{"formula": "K", "space_group": "Im-3m", "property": "relaxed structure and ground state", "method": {"name": "HSEsol", "program": "dft", "in_general": "The crystal is relaxed with density functional theory in a plane-wave PAW code, using HSEsol, a hybrid of PBEsol with a quarter of exact exchange at short range, with spin. DFT starts from a learned potential's guess (PET-MAD or PET-OMat) where that lies near the starting structure, and from the starting structure too where the guess goes far. A few collinear magnetic orders are tried wherever a moment survives, and the relaxation keeps the starting symmetry unless such an order lowers it. All this is at 0 K, for perfectly ordered crystals, without zero-point energy, spin–orbit coupling, a Hubbard U or long-range dispersion forces. Here r²SCAN relaxes each crystal first and searches its magnetic orders. HSEsol then relaxes it again on a coarser k-mesh, and its energy is corrected to the usual mesh by the change that r²SCAN shows between the two. In HSE06, where we tested it, that leaves an error of about 2 meV per atom in an insulator, and up to 20 in a metal. Where both functionals give a crystal no moments and a gap of over 0.15 eV, and r²SCAN shows that the coarser mesh displaces its structure, that is corrected in the same way.", "caveats": ["HSEsol keeps HSE06's screening length, which HSE06's authors chose partly by its agreement with 13 solids' measured band gaps."]}, "notes": ["HSEsol began from r²SCAN's result, and ran on a coarser k-mesh. Its energy is corrected to the usual mesh by the change that r²SCAN shows between the two, which in a metal leaves it uncertain by 5 to 20 meV per atom."], "structure": {"cell": {"a": 5.272}, "sites": [["K", "2a", 0, 0, 0]], "relaxed_in": "HSEsol", "starting_structure": "a measured one from the Crystallography Open Database", "before_relaxation": {"space_group": "Im-3m", "cell": {"a": 5.247}, "sites": [["K", "2a", 0, 0, 0]]}}, "values": {"volume_Å3_per_atom": 73.27, "density_g_per_cm3": 0.89, "formation_energy_eV_per_atom": 0.0, "band_gap_eV": 0.0, "magnetic_order": "none"}, "measured": ["Measured at 78 K: a = 5.247 Å (Barrett, Acta Crystallographica, 1956; COD 9011007). The relaxed volume is 1.4% larger."], "notes_on_the_results": {"notes": ["Relaxed K: space group Im-3m, 1 atom in the primitive cell, 73.27 Å³ per atom, 0.89 g/cm³", "Neighbours: K has 8 K at 4.57 Å [cube].", "Formation energy: 0.000 eV per atom, from bcc K (space group Im-3m).", "Magnetism: no moments.", "r²SCAN had relaxed the crystal to 76.39 Å³ per atom.", "Band gap (HSEsol): none, so it is a metal."]}, "run_times": {"this_calculation": ["r²SCAN single point, 3 runs (1 atom): from 2 s (9×9×9 k-mesh) to 3 s (15×15×15 k-mesh) on 4 vCPUs (AMD EPYC), summing to 8 s.", "r²SCAN relaxation, 3 runs (1 atom): from 4 s (14×14×14 k-mesh, 2 steps) to 5 s (11×11×11 k-mesh, spin-polarised, 5 steps) on 4 vCPUs (AMD EPYC), summing to 14 s.", "HSEsol relaxation (1 atom, 9×9×9 k-mesh, 5 steps): 42 s on 16 vCPUs (AMD EPYC).", "Together these used 13 vCPU-minutes."]}}